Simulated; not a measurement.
{"formula": "Ag4AuAl", "space_group": "Cmmm", "property": "optical response and colour of a metal", "method": {"name": "r²SCAN", "program": "dft", "known_error": "In our tests on 21 metals, its reflectance near 633 nm missed the measured one by 4 percentage points in the median, but by 19 to 28 in copper, TiN and AuAl₂, and in an earlier test by 38 in VN."}, "notes": ["The spectrum is that of independent particles, without local fields or spin–orbit coupling. The free electrons' damping isn't calculated, but taken as 0.1 eV. The transitions between bands are smeared by 0.1 eV, and their lifetimes, which would smooth peaks and dips, are left out.", "A reflectance is a flat surface's at normal incidence, and the colour is that of its mirror reflection in daylight. They and ε are means over polarisations. The film is free-standing and has that mean ε, and the sunlight is AM1.5G. The sphere is far smaller than the wavelength, and a value for a range is a mean over photon energy.", "r²SCAN puts the filled d bands of Ag too high, so any transitions from them begin too low, in a true metal by some tenths of an eV.", "The lowest plasmon is taken as the first energy at which ε₁ rises through zero with an ε₂ under 2, or under 5 if that zero is sharp."], "values": {"unscreened_plasma_energy_of_free_electrons_eV": 7.77, "least_unscreened_plasma_energy_over_polarisations_eV": 7.17, "polarisation_of_plasmon_and_onset": "along a", "lowest_plasmon_eV": null, "interband_onset_eV": null, "reflectance_percent": {"450 nm": 61, "550 nm": 81, "633 nm": 87, "650 nm": 88}, "permittivity_at_633_nm": {"ε1": -17, "ε2": 6.1}, "interband_ε2": {"0.5 eV": 85, "0.75 eV": 64, "1 eV": 26, "1.25 eV": 11, "1.5 eV": 8.6, "2 eV": 5.1, "3 eV": 5.3, "5 eV": 4.1}, "plasmonic_quality_−ε1/ε2_at_633_nm": 2.9, "colour_CIELAB": {"L*": 92, "a*": 0, "b*": 15, "C*": 15}, "sunlight_absorbed_by_an_opaque_piece_percent": 17, "daylight_through_a_10_nm_film_percent": 45, "width_of_hyperbolic_range_eV": 0.0, "absorption_of_a_small_sphere_in_water_um2_per_um3": {"400 to 700 nm": 28, "700 to 1350 nm": 1.4}, "mean_interband_ε2_from_800_to_2500_nm": 36}, "structure": {"cell": {"a": 3.973, "b": 12.774, "c": 3.989}, "sites": [["Ag", "4i", 0, 0.3333, 0], ["Ag", "4j", 0, 0.1639, 0.5], ["Au", "2a", 0, 0, 0], ["Al", "2c", 0.5, 0, 0.5]], "relaxed_in": "r²SCAN", "starting_structure": "a calculated one from the Alexandria database"}, "ground_state": {"method": "r²SCAN", "program": "dft", "energy_above_hull_meV_per_atom": 56, "magnetic_order": "none"}, "notes_on_the_results": {"notes": ["The free electrons' plasma energy is 7.77 eV (8.3 along a, 7.2 along b and 7.8 along c). The plasmon is given for light polarised along a, where the crystal conducts best. That polarisation's ε₁ first rises through zero at 6.43 eV, but with an ε₂ of 3.0 that is too damped to count as a plasmon. With such a loss a zero counts only if its width is under a fifth of its energy, and this one's width is more than that energy. That polarisation has no plasmon up to 22 eV.", "Up to 8 eV, the mean ε₂ of the transitions between bands has a local peak of 5.5 at 2.8 eV. For light polarised along a, the ε₂ of the transitions between bands is already over 1 at 0.3 eV, the lowest energy that is looked at, so no onset is given.", "At 633 nm, depending on the polarisation, it reflects 91% along a, 81% along b and 89% along c, a contrast of 9 points by the unrounded values.", "The absorption of a small sphere of it in water has no strong, clear peak between 0.5 and 5 eV, but rises to 105 μm² per μm³ by 5 eV. The sphere's plasmon needs ε₁ near −3.5 and a small ε₂.", "From 6.43 eV to 7.05 eV, ε₁ is negative for one polarisation and positive for another. But to count as hyperbolic it has to be larger in size than ε₂ in both, and no such range is 0.05 eV wide. Within that stretch it comes nearest at 6.74 eV, where ε is 0.14 + 3.0i along a, −0.13 + 2.8i along b and 0.09 + 3.0i along c."]}, "run_times": {"this_property": ["r²SCAN single point with independent-particle optics (6 atoms, 576 k-points, 82 bands, k·p interpolation between the k-points): 66 s on 4 vCPUs (AMD EPYC)."]}}